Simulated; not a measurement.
{"formula": "CaVO3", "space_group": "P-1", "property": "orbital make-up of the electronic states", "method": {"name": "r²SCAN+U (U = 1 eV on V), with Löwdin's projections of the states", "program": "our DFT code", "known_error": "In our tests on eleven compounds of Cr to Ni, VASP's U, which acts on other orbitals than our DFT code's, gave the d states 1 to 9 points more of the valence edge, in one made the lowest empty state another band's, and moved the d states' centre up by up to 0.4 eV and the anion's p down by up to 0.6 in the five where those were compared, while another choice of orbitals often changes a share by 10 to 60% of itself."}, "notes": ["Our DFT code projects the states on free atoms' orbitals, made orthogonal by Löwdin's method, and our own script averages over energy, so counts and shares are approximate.", "A shell's centre is the mean energy of the middle 80% of its filled states, over all its element's atoms, and its marks are the means around their 10% and 90% points. Its count includes its share of the bonds, so a formally empty shell has one too.", "What a shell has below the lowest energy that is counted, as in the 2s bands of N, O and F, is left out, so its count can be short.", "Energies are from the valence-band top, and states are counted down to −12 eV. A shell may have gaps between its marks, so its centre is a mean and needn't be a level. Weight in a distant band can pull a mark far out, and the centre too.", "The U lowers the filled states of the shell that it acts on and raises the empty ones, so these figures depend on its size.", "The shares of the highest filled and the lowest empty state are means over any states that are degenerate with them. Those within 0.3 eV can differ, since a flatter band nearby can outweigh that state.", "The rest of the states lies in shells that aren't named, such as most elements' outer s, or in no orbital, as between the atoms. Most metals' empty p shells aren't projected on, so their neighbours' counts and shares take in part of that weight.", "The empty d shell of Ca is projected on for the shares, and not for the counts.", "The d shell of Ca is wide enough to take in part of the neighbours' states, so its weight in the filled states can be too high.", "The remaining notes are on the crystal's structure and ground state.", "r²SCAN+U can choose the wrong magnetic order, or give one to a crystal that really has none.", "A U can give moments to a compound with one d electron that really has none, as it does the metal SrVO₃, and VO₂, whose ions really pair."], "caution": "The crystal's structure or ground state is in some doubt; see the notes after the results.", "structure": {"cell": {"a": 5.181, "b": 5.254, "c": 5.745, "alpha": 62.97, "beta": 65.97, "gamma": 61.8}, "sites": [["Ca", "2i", 0.1436, 0.1322, 0.0939], ["V", "2i", 0.3544, 0.3322, 0.4599], ["O", "2i", 0.0826, 0.4678, 0.2763], ["O", "2i", 0.3088, 0.9367, 0.7155], ["O", "2i", 0.4925, 0.6859, 0.274]], "relaxed_in": "r²SCAN+U (U = 1 eV on V)", "starting_structure": "a calculated one from the Alexandria database"}, "values": {"filled_shells": {"V 3d": {"electrons_per_atom": 2.9, "centre_eV": -3.51, "lower_mark_eV": -5.4, "upper_mark_eV": -0.2}, "O 2p": {"electrons_per_atom": 5.1, "centre_eV": -3.64, "lower_mark_eV": -5.3, "upper_mark_eV": -2.1}}, "shares_within_0.3_eV_of_the_valence_band_top_percent": {"V 3d": 72, "O 2p": 24, "Ca 3d": 2, "the rest": 2}, "shares_within_0.3_eV_of_the_conduction_band_bottom_percent": {"V 3d": 80, "O 2p": 15, "Ca 3d": 2, "the rest": 2}, "shares_of_the_highest_filled_state_percent": {"V 3d": 63, "O 2p": 34, "Ca 3d": 1, "the rest": 2}, "shares_of_the_lowest_empty_state_percent": {"V 3d": 83, "O 2p": 12, "Ca 3d": 3, "the rest": 2}, "other_spins_edge_below_the_valence_band_top_eV": 1.75, "other_spins_edge_above_the_conduction_band_bottom_eV": 0.75, "top_and_bottom_have_opposite_spins": false}, "ground_state": {"method": "r²SCAN+U", "program": "our DFT code", "energy_above_hull_meV_per_atom": 65, "magnetic_order": "ferromagnetic", "kind_of_order_is_decided_in_this_method": false}, "notes_on_the_results": {"notes": ["The remaining notes are on the crystal's structure and ground state.", "The crystal lies 65 meV per atom above another structure of this formula, one from the Materials Project in space group P2_1/c.", "The magnetic order is undecided, since the lowest states are too close to rank with confidence.", "The gap depends on the order: in r²SCAN+U and on the same k-points, another state, with opposed spins and no net moment, has a gap that is 0.12 eV wider.", "The electrons with a U may settle in several states, and this is the lowest that a search found in this cell."]}, "run_times": {"this_property": ["Our DFT code, r²SCAN+U single point with density of states, 2 runs (10 atoms, 180 k-points, 1,859-point k-mesh for the density of states, spin-polarised): 70 s each on 16 vCPUs (AMD EPYC).", "Of these, the runs added for the analysis of the shells (methods run: r²SCAN+U) used 19 vCPU-minutes.", "Of these, the runs added for the analysis of the band edges (methods run: r²SCAN+U) used 19 vCPU-minutes.", "A calculation may also rest on runs that weren't added for it."]}}